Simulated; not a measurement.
{"formula": "CaAu2GeSe2S2", "space_group": "C2", "property": "phonon spectrum", "method": {"name": "harmonic phonons by finite displacements in r²SCAN+rVV10", "program": "Our DFT code for the forces and phonopy 4.13 for the interpolation, with our own scripts for the force constants and sums", "known_error": "In our tests of r²SCAN, 11 of 136 crystals with a measured structure had an imaginary mode, and in 7 crystals whose lowest mode was at 20i to 73i cm⁻¹, VASP's lay within 9 cm⁻¹ of it."}, "notes": ["The force constants are from frozen waves at 6 distinct wavevectors, on a superlattice that is at least 12 Å across.", "The LO–TO splitting is from Born charges and ε∞ found by perturbation theory in our DFT code with r²SCAN.", "The optical frequencies at Γ are without the shift of the longitudinal modes.", "The zone's boundary is listed only where a wave doubles the cell.", "The dispersion's lines are in the reciprocal axes of the conventional cell, and run from Γ up to the wave that doubles the primitive cell. A point with * is interpolated, which is least sure for the lowest branches, and can make a real mode imaginary. At ζ = 0 the longitudinal modes have their shift for that direction.", "A negative frequency is an imaginary one.", "Wavevectors q are in the reciprocal axes of the conventional cell.", "The values leave out spin–orbit coupling.", "The remaining notes are on the crystal's structure and ground state.", "The gap in r²SCAN+rVV10 is typically 20 to 30% too narrow, by our tests."], "caution": "Some of these results are doubtful; see the notes after them.", "values": {"has_imaginary_modes": true, "most_imaginary_frequency_cm-1": -58, "most_imaginary_at": "q = (1, 0, 0)", "highest_frequency_cm-1": 377, "optical_frequencies_at_gamma_cm-1": [29, 38, 55, 66, 70, 75, 80, 135, 140, 155, 179, 195, 212, 231, 238, 254, 270, 315, 329, 359, 360], "highest_longitudinal_frequency_at_gamma_cm-1": 374, "frequencies_at_zone_boundary_cm-1": {"q = (1, 0, 0)": [-58, -33, 29, 41, 49, 54, 66, 68, 85, 86, 140, 143, 161, 183, 194, 215, 234, 243, 256, 272, 319, 334, 364, 365], "q = (0, 0, 1/2)": [-51, 17, 36, 43, 50, 54, 59, 62, 70, 71, 125, 144, 160, 178, 196, 228, 232, 241, 252, 274, 322, 324, 358, 377], "q = (1, 0, 1/2)": [-41, 27, 41, 41, 51, 54, 60, 65, 74, 76, 122, 143, 168, 175, 196, 225, 227, 245, 250, 277, 326, 328, 356, 368], "q = (1/2, 1/2, 1/2)": [-33, -14, 36, 47, 53, 54, 61, 68, 80, 94, 108, 125, 163, 186, 196, 227, 228, 237, 264, 275, 323, 327, 356, 370], "q = (1/2, 1/2, 0)": [-31, 14, 31, 34, 43, 50, 67, 69, 82, 104, 112, 138, 161, 188, 195, 216, 231, 238, 267, 276, 317, 332, 360, 364]}, "dispersion_cm-1": {"(ζ, 0, 0)": {"ζ = 0": [0, 0, 0, 37, 47, 56, 66, 70, 75, 81, 135, 140, 161, 179, 195, 214, 232, 238, 254, 273, 315, 333, 360, 364], "ζ = 1/4*": [-11, 18, 20, 36, 38, 56, 66, 70, 77, 81, 136, 140, 161, 181, 195, 214, 232, 239, 255, 273, 315, 333, 360, 364], "ζ = 1/2*": [-29, -14, 28, 34, 41, 55, 66, 68, 80, 81, 137, 142, 161, 183, 195, 214, 231, 240, 256, 273, 316, 333, 361, 365], "ζ = 3/4*": [-51, -27, 28, 39, 48, 54, 66, 68, 83, 84, 139, 143, 161, 183, 194, 215, 233, 242, 256, 273, 318, 333, 363, 365], "ζ = 1": [-58, -33, 29, 41, 49, 54, 66, 68, 85, 86, 140, 143, 161, 183, 194, 215, 234, 243, 256, 272, 319, 334, 364, 365]}, "(0, ζ, 0)": {"ζ = 0": [0, 0, 0, 29, 38, 55, 66, 70, 76, 80, 135, 140, 155, 182, 195, 212, 231, 238, 270, 284, 320, 329, 359, 366], "ζ = 1/4*": [-14, 7, 24, 28, 38, 53, 67, 69, 81, 85, 125, 135, 157, 187, 195, 214, 231, 238, 270, 282, 319, 330, 360, 365], "ζ = 1/2*": [-40, -16, 33, 35, 40, 50, 68, 69, 82, 99, 114, 137, 161, 187, 195, 217, 231, 239, 271, 274, 319, 331, 362, 363], "ζ = 3/4*": [-54, -29, 30, 40, 47, 51, 67, 69, 84, 88, 136, 139, 161, 184, 194, 216, 233, 241, 262, 272, 319, 333, 364, 364], "ζ = 1": [-58, -33, 29, 41, 49, 54, 66, 68, 85, 86, 140, 143, 161, 183, 194, 215, 234, 243, 256, 272, 319, 334, 364, 365]}, "(0, 0, ζ)": {"ζ = 0": [0, 0, 0, 30, 47, 57, 66, 70, 75, 81, 135, 140, 156, 179, 195, 214, 236, 238, 254, 272, 315, 329, 360, 374], "ζ = 1/8*": [-13, 12, 25, 32, 43, 55, 66, 69, 73, 79, 132, 141, 156, 179, 196, 216, 234, 239, 254, 272, 315, 329, 360, 374], "ζ = 1/4*": [-33, 21, 33, 38, 46, 52, 61, 67, 70, 76, 128, 142, 157, 179, 196, 221, 233, 240, 254, 273, 317, 328, 360, 375], "ζ = 3/8*": [-47, 22, 35, 42, 49, 55, 57, 64, 69, 73, 125, 144, 159, 179, 196, 226, 232, 241, 253, 274, 320, 326, 359, 376], "ζ = 1/2": [-51, 17, 36, 43, 50, 54, 59, 62, 70, 71, 125, 144, 160, 178, 196, 228, 232, 241, 252, 274, 322, 324, 358, 377]}}, "density_of_states": {"bin_width_cm-1": 20, "percent_of_modes": [2, 7, 12, 11, 4, 1, 6, 2, 4, 8, 2, 9, 3, 7, 0, 2, 6, 3, 5], "percent_imaginary": 5.6}, "mean_frequency_cm-1": null, "zero_point_energy_meV_per_atom": null, "vibrational_entropy_J_per_K_mol_atoms": null, "isochoric_heat_capacity_J_per_K_mol_atoms": null}, "structure": {"cell": {"a": 10.697, "b": 7.042, "c": 6.424, "beta": 125.86}, "sites": [["Ca", "2a", 0, 0, 0], ["Au", "2b", 0, 0.287, 0.5], ["Au", "2b", 0, 0.7168, 0.5], ["Ge", "2a", 0, 0.513, 0], ["Se", "4c", 0.1667, 0.3127, 0.9663], ["S", "4c", 0.1487, 0.7007, 0.3454]], "relaxed_in": "r²SCAN+rVV10", "starting_structure": "a calculated one from the Open Quantum Materials Database"}, "ground_state": {"method": "r²SCAN+rVV10", "program": "our DFT code", "energy_above_hull_meV_per_atom": 89, "magnetic_order": "none"}, "notes_on_the_results": {"notes": ["There are imaginary modes at 5 of the 6 wavevectors that were calculated. The lowest calculated mode is 58i cm⁻¹ at the zone-boundary point q = (1, 0, 0). It has 57% of its kinetic energy on Ca, 22% on S and 18% on Se. Ca moves furthest. So the crystal would distort at 0 K, unless zero-point motion prevents it. Heat can make such a structure stable, which harmonic phonons can't show.", "The sums over the modes don't count as values, since they need every mode to be real. With every imaginary mode, which is 5.6% of all, taken as a real one of the same size, the sums over the zone give a mean frequency of 163 cm⁻¹, a zero-point energy of 30.4 meV per atom, and at 298 K an entropy of 39.9 and a heat capacity of 23.2 J/(K·mol of atoms). The lowest gap in the spectrum runs from 145 to 155 cm⁻¹."]}, "run_times": {"this_property": ["Our DFT code, r²SCAN+rVV10 single point, 29 runs (8 atoms, 128 k-points): 27 to 51 s each on 4 vCPUs, summing to 17 min.", "Our DFT code, r²SCAN+rVV10 single point, 88 runs (16 atoms, 64 k-points): 11 to 47 s each on 16 vCPUs, summing to 24 min.", "Our DFT code, r²SCAN DFPT permittivity and Born charges with their ground state (8 atoms, 5×5×5 k-mesh, further k-points of its own for the field's response): 44 s on 16 vCPUs (AMD EPYC).", "phonopy, phonon spectrum and thermal properties from given force constants (8 atoms): 2 s on 4 vCPUs (AMD EPYC).", "phonopy, phonon density of states from given force constants (8 atoms): 2 s on 4 vCPUs (AMD EPYC).", "phonopy, phonon dispersion from given force constants (8 atoms): 1 s on 4 vCPUs (AMD EPYC).", "Together these used 7.7 vCPU-hours."]}}